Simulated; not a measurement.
{"formula": "Au5Sn", "space_group": "Cmmm", "property": "relaxed structure and formation energy", "method": {"name": "r²SCAN", "program": "dft", "known_error": "On alloys and other crystals with few anions or none in our tests, it missed measured formation enthalpies by 0.05 eV per atom and volumes by 1.5% on average. Its competing phases and elements may have used any of our builds. Put on one zero, their energies agreed within 0.13 meV per atom in nine of ten, but about one magnetic run in fifty ended in another state."}, "notes": ["A learned potential took the relaxation's first steps, and DFT finished it. No distortion of lower symmetry was looked for, except any that an order of spins or orbitals brings, so the crystal may be unstable against one.", "The values with spin–orbit coupling rest on a further run, with no atom moved. All the others leave it out.", "The hull is built from a list of measured and predicted phases of these elements, in the same method. Most of those were relaxed by a learned potential and then loosely by DFT, which in a few left the potential's cell as it was.", "In our tests the cohesive energies of 22 transition metals missed by 0.4 eV per atom on average, and a compound carries its elements' errors in proportion.", "The states at the Fermi level are averaged over about 0.1 eV.", "A label such as Au1 counts that element's sites, in the structure's order.", "The formation energy is relative to fcc Au and grey Sn.", "r²SCAN puts grey tin, the reference for Sn, about 0.1 eV per atom too far below white tin, the metal (against the real difference in Mehl et al., arXiv:2010.07168). So a metal's formation energy can be about 0.1 eV too high for each Sn atom, as our fit to measured intermetallics also finds, with a wide scatter. That changes its energy above the hull only where elemental Sn is a competing phase."], "structure": {"cell": {"a": 4.275, "b": 12.351, "c": 4.195}, "sites": [["Au", "2a", 0, 0, 0], ["Au", "4i", 0, 0.3293, 0], ["Au", "4j", 0, 0.166, 0.5], ["Sn", "2c", 0.5, 0, 0.5]], "relaxed_in": "r²SCAN", "before_relaxation": {"source": "a calculated one from the Alexandria database", "space_group": "Cmmm", "cell": {"a": 4.319, "b": 12.698, "c": 4.161}, "sites": [["Au", "2a", 0, 0, 0], ["Au", "4i", 0, 0.3287, 0], ["Au", "4j", 0, 0.1658, 0.5], ["Sn", "2c", 0.5, 0, 0.5]]}}, "values": {"formation_energy_eV_per_atom": 0.017, "energy_above_hull_meV_per_atom": 60, "cohesive_energy_eV_per_atom": 3.38, "band_gap_eV": 0.0, "states_at_fermi_level_per_eV_per_atom": 0.29, "unenhanced_sommerfeld_coefficient_mJ_per_K2_per_mol_of_atoms": 0.68, "density_g_per_cm3": 16.55, "volume_Å3_per_atom": 18.46, "magnetic_order": "none", "formation_energy_with_spin_orbit_eV_per_atom": 0.024, "band_gap_with_spin_orbit_eV": 0.0, "states_at_fermi_level_with_spin_orbit_per_eV_per_atom": 0.29, "dimensions_of_bonding": 3, "is_polar": false, "nearest_neighbours_Å": {"Au–Au": 2.9, "Au–Sn": 2.96}, "neighbours": {"Au1": "8 Au (4 at 2.93 and 4 at 3.00 Å) and 4 Sn at 2.99 Å [cuboctahedron]", "Au2": "10 Au (2 at 2.90, 2 at 2.91 and 6 at 3.00 Å) and 2 Sn at 2.97 Å [cuboctahedron]", "Au3": "10 Au at 2.91 to 3.00 Å and 2 Sn at 2.96 Å [cuboctahedron]", "Sn": "12 Au (4 at 2.96, 4 at 2.97 and 4 at 2.99 Å) [cuboctahedron]"}, "lowest_mixture_of_other_formulas": [{"formula": "Au", "share_of_atoms": 0.667}, {"formula": "AuSn", "space_group": "P6_3/mmc", "share_of_atoms": 0.333, "formation_energy_eV_per_atom": -0.13, "structure_is_from": "the Materials Project"}], "energy_above_that_mixture_meV_per_atom": 60}, "measured": ["Measured on Au5Sn (R32): band gap 0 eV (a metal, no gap).", "Measured on Au5Sn (ζ', R32): density 16300 kg/m³, or 16.3 g/cm³.", "Measured on Au5Sn (ζ', R32): density 16300 kg/m³.", "Measured on Au5Sn (ζ′, hcp, R32): formation enthalpy -34.8 kJ/mol.", "Measured on SnAu5 (R32): volume 17.88 Å³/atom (diffraction)."], "notes_on_the_results": {"notes": ["Another structure of this formula, a measured one (COD 1510571) in space group R32, lies 23 meV per atom below the crystal. That structure has a formation energy of −0.006 eV per atom and 18.4 Å³ per atom, and is listed with 6 atoms in its primitive cell. On its own mesh of k-points, that structure's gap is zero in r²SCAN.", "No lower state came from starting with parallel or opposed spins."]}, "run_times": {"relaxation_and_ground_state": ["The learned potential PET-MAD, first guess at the structure, which DFT may not use (6 atoms): 15 s on 4 vCPUs (Intel Xeon).", "r²SCAN single point, 8 runs: from 10 s (6 atoms, 288 k-points, spin-polarised, light settings) to 59 s (12 atoms, 144 k-points, spin-polarised, light settings) on 4 vCPUs (Intel Xeon), summing to 3.0 min.", "r²SCAN single point, 2 runs (12 atoms, 144 k-points, spin-polarised, light settings): 12 to 14 s each on 16 vCPUs (Intel Xeon).", "r²SCAN relaxation (6 atoms, 324 k-points, 7 steps): 25 s on 4 vCPUs (Intel Xeon).", "r²SCAN single point with band energies (6 atoms, 400 k-points, bands at 318 k-points): 10 s on 16 vCPUs (Intel Xeon).", "r²SCAN single point with density of states (6 atoms, 192 k-points, 1,536-point k-mesh for the density of states): 16 s on 4 vCPUs (Intel Xeon).", "r²SCAN+SOC single point with density of states (6 atoms, 192 k-points, 1,536-point k-mesh for the density of states): 23 s on 16 vCPUs (Intel Xeon).", "Together these used 31 vCPU-minutes."]}}